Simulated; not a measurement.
{"material": "amorphous SiO₂/largely crystalline HfO₂ with an oxide layer of 75% Th and 25% Mo", "family": "dipole layers between amorphous silica and largely crystalline hafnia", "design": {"dopant": "Mo", "codopant": "Th", "share": 75}, "added_cations_1e14_per_cm2": {"Mo": 1.81, "Th": 5.44}, "method": "Learned potentials made this structure. NEP89 quenched the two films, and PET-MAD relaxed them, and then, with every mass set to 25 u, melted the middle of the stack at 5000 K, held it at 3200 K for 4.5 ps, cooled it to 1400 K in 9 ps and then to 100 K, and relaxed it. r²SCAN at 500 eV (PAW, Γ point, dipole correction) then relaxed it for up to 12 steps, towards 0.12 eV/Å. Atoms tagged 0 stayed where the potentials put them, and those tagged 2 moved as one body. The undoped stacks' and crystalline oxides' values were calculated beforehand in the DFT code, with the same PAW files. A threshold shift is the vacuum step of a blank, which is the same stack with a layer of HfO₂, less this stack's.", "check_against_measurements": "This method missed its check: for six elements, differences between mean shifts were 0.32 V off, where 0.25 was allowed and predicting no change gives 0.44. That supports a large change's direction, and not its size. The other quantities are unchecked. No measured shift was compared for Mo. No measured shift was compared for Th.", "limits": "There is no silicon channel, gate metal or fixed charge, and the layer was put at the interface by hand. The potentials have no explicit long-range electrostatics. PET-MAD's energies favour large dipoles more than r²SCAN's do, so it probably exaggerates differences between layers. The slab's free faces can set its gap. The melt's height is fixed by an assumed volume for each oxide, which the added thickness mostly repeats.", "note": "This is one small glass. Its step scatters from glass to glass by 0.6 to 1.2 V, depending on the layer, so only the mean of many is a prediction. A state's shares are as the DFT code divides it among the atoms, and another division would give other shares.", "zero_of_the_shifts": "The blank only adds HfO₂ to HfO₂, which should shift nothing, yet its vacuum step lies 0.26 ± 0.05 V from that of the stack with no layer, for an unknown cause. So the zero of these shifts is unsure by about that much, and those from the blank were mostly more negative than the measured ones.", "threshold_shift_of_all_cells_V": {"mean": -0.302, "standard_error": 0.068, "cells": 125, "mean_from_the_stack_with_no_layer": -0.033}, "r2SCAN": {"vacuum_step_hafnia_less_silica_eV": -0.659, "slab_gap_eV": 2.622, "highest_filled_state_shares": {"O": 0.95, "Si": 0.0, "Hf": 0.04, "Mo": 0.0, "Th": 0.0}, "lowest_empty_state_shares": {"O": 0.36, "Si": 0.0, "Hf": 0.05, "Mo": 0.59, "Th": 0.01}, "threshold_shift_V": -0.934, "largest_force_left_eV_per_angstrom": 0.208, "dopants": {"Mo": {"effective_coordination_number": 4.28, "oxygen_bond_angstrom": 1.818, "share_of_its_oxygens_on_Si": 0.0, "share_of_its_oxygens_on_Hf": 0.56}, "Th": {"effective_coordination_number": 5.25, "oxygen_bond_angstrom": 2.321, "share_of_its_oxygens_on_Si": 0.24, "share_of_its_oxygens_on_Hf": 0.69}}, "Si_O_Si_bridges": 43, "oxygens_on_one_Si": 10, "O_O_bonds": 0}, "structure_from_the_learned_potentials": {"cell_angstrom": [10.5, 10.5, 30.0], "elements": "O O O Si O Si O Si O O O Si Si O Si O Si O O Si O O O Si Si O O O Si Si O Si O Si O Si O Si O Si O O Si O Si O O O O Si O O O O O O O O O O Si O Si O Si O O O O O Si O O O O O Hf O Hf Hf Hf Hf O O O O Hf O O Hf O O Hf O O Hf O O Hf O O O Hf O O O O Hf O Hf Hf O O O Hf O Hf O Hf O Hf O O Hf O O O O O O O O O O Hf Hf O Hf O Hf O O Hf O Mo O O Th O O O Th O O O O O Th O O Th O O O O O Th Mo Th O", "tags": "00010110010111000001011011011100011010101001101101001010110000110101000111112111221121212222221222112111212122122211121211122221211211212212211211111111111111111111111111", "positions_angstrom": [[5.747, 2.725, 7.625], [1.735, 3.892, 5.656], [0.318, 4.396, 7.803], [6.053, 3.3, 9.12], [6.294, 5.914, 7.485], [4.75, 2.126, 11.681], [2.449, 4.523, 9.58], [0.259, 4.372, 6.176], [9.318, 0.576, 5.395], [9.982, 5.803, 12.552], [5.131, 6.697, 5.389], [7.643, 9.424, 12.918], [0.935, 4.974, 9.209], [3.945, 3.592, 11.635], [8.843, 1.992, 6.055], [10.344, 5.91, 5.772], [7.461, 5.685, 8.587], [9.013, 8.357, 6.035], [1.593, 8.544, 7.759], [6.933, 8.129, 10.322], [6.5, 4.325, 5.434], [5.479, 8.746, 9.922], [8.149, 9.043, 14.376], [5.953, 2.95, 6.036], [1.38, 8.134, 9.314], [6.935, 8.185, 11.989], [3.918, 0.04, 8.622], [0.021, 4.398, 10.401], [0.017, 4.34, 12.018], [4.145, 8.932, 8.985], [9.634, 3.344, 5.565], [9.035, 6.769, 6.237], [1.346, 0.962, 8.427], [3.791, 4.762, 10.457], [5.437, 2.311, 13.212], [6.416, 5.857, 5.856], [0.285, 8.915, 10.236], [2.049, 9.017, 6.276], [5.803, 2.232, 10.372], [10.226, 0.905, 8.458], [7.134, 6.59, 9.897], [4.352, 7.884, 7.728], [3.193, 3.701, 6.384], [0.949, 6.591, 9.274], [9.647, 5.852, 14.14], [0.735, 9.336, 5.419], [2.873, 8.459, 9.904], [8.092, 6.212, 14.353], [9.304, 1.963, 7.624], [6.208, 1.145, 14.153], [8.743, 6.346, 7.809], [9.842, 10.011, 7.731], [9.481, 3.178, 12.453], [4.4, 3.028, 5.471], [8.15, 9.038, 9.804], [3.531, 5.275, 6.866], [1.013, 4.074, 18.264], [5.016, 4.491, 9.442], [7.236, 1.981, 5.72], [2.794, 10.474, 6.384], [9.833, 9.723, 6.131], [7.792, 6.409, 5.281], [9.427, 9.765, 10.523], [8.952, 9.925, 12.074], [3.943, 6.858, 6.492], [9.67, 0.766, 9.964], [7.516, 4.09, 8.904], [2.84, 5.206, 16.028], [2.828, 7.73, 5.678], [3.059, 2.506, 7.507], [2.815, 0.906, 7.736], [7.754, 1.557, 14.41], [3.034, 8.805, 16.09], [1.38, 6.877, 17.444], [6.382, 6.636, 17.066], [9.778, 5.951, 19.674], [0.474, 5.65, 24.288], [7.366, 4.594, 18.714], [7.444, 9.257, 20.617], [0.42, 7.409, 20.467], [2.225, 8.315, 23.184], [7.473, 5.651, 24.288], [9.224, 3.173, 21.004], [6.922, 3.532, 16.168], [7.474, 6.903, 22.705], [2.942, 1.217, 14.549], [9.223, 8.314, 23.186], [6.154, 0.333, 20.313], [7.472, 4.179, 22.901], [5.72, 3.064, 23.19], [0.472, 9.43, 22.901], [9.222, 4.503, 24.716], [7.475, 0.399, 24.294], [7.471, 1.653, 22.713], [7.47, 8.089, 19.132], [0.473, 0.398, 24.295], [5.728, 9.752, 24.716], [2.223, 4.501, 24.718], [0.524, 0.284, 20.568], [8.9, 7.799, 16.882], [7.476, 9.432, 22.897], [5.576, 8.391, 21.101], [7.556, 1.918, 20.538], [4.337, 9.957, 18.269], [5.718, 1.695, 24.667], [5.444, 7.848, 14.841], [2.222, 6.943, 24.656], [0.44, 4.016, 20.21], [5.723, 6.946, 24.658], [3.972, 5.651, 24.286], [1.148, 2.127, 17.457], [3.97, 4.178, 22.898], [9.221, 9.75, 24.719], [9.225, 1.693, 24.667], [0.778, 5.128, 16.469], [9.24, 5.039, 17.153], [4.022, 9.318, 20.114], [2.221, 1.691, 24.669], [8.17, 6.432, 18.357], [5.721, 4.505, 24.712], [3.665, 0.258, 16.599], [3.216, 1.974, 17.752], [1.473, 0.237, 16.893], [2.221, 3.061, 23.193], [0.473, 6.902, 22.703], [3.974, 6.904, 22.703], [2.226, 9.749, 24.714], [7.613, 2.073, 18.528], [9.226, 6.944, 24.66], [2.082, 3.129, 21.067], [3.908, 7.414, 19.128], [0.473, 1.651, 22.711], [2.656, 0.309, 20.506], [3.707, 0.933, 11.855], [9.221, 3.063, 23.192], [3.561, 6.188, 20.673], [3.97, 1.652, 22.711], [5.726, 8.315, 23.184], [1.413, 3.129, 15.679], [3.975, 0.398, 24.294], [3.978, 9.431, 22.9], [8.897, 0.323, 20.649], [7.348, 7.56, 15.515], [0.473, 4.178, 22.901], [8.061, 3.462, 17.414], [1.659, 5.691, 20.59], [9.977, 4.401, 14.798], [4.075, 6.946, 16.823], [4.007, 5.763, 13.802], [9.591, 2.395, 16.747], [2.773, 9.046, 12.845], [0.576, 8.655, 16.476], [0.22, 6.735, 15.032], [5.866, 2.919, 21.064], [1.016, 1.221, 12.406], [1.445, 4.072, 12.799], [3.962, 6.201, 11.124], [9.853, 2.13, 14.282], [0.485, 1.836, 19.39], [4.134, 4.598, 19.741], [3.952, 2.4, 20.036], [6.342, 10.395, 13.054], [0.812, 10.116, 14.39], [2.397, 8.146, 21.065], [9.26, 8.277, 21.173], [0.513, 9.166, 19.376], [4.473, 7.584, 12.785], [2.127, 0.204, 13.276], [3.16, 3.814, 14.151], [5.334, 0.744, 15.46]]}, "structure_after_r2SCAN": {"cell_angstrom": [10.5, 10.5, 30.0], "elements": "O O O Si O Si O Si O O O Si Si O Si O Si O O Si O O O Si Si O O O Si Si O Si O Si O Si O Si O Si O O Si O Si O O O O Si O O O O O O O O O O Si O Si O Si O O O O O Si O O O O O Hf O Hf Hf Hf Hf O O O O Hf O O Hf O O Hf O O Hf O O Hf O O O Hf O O O O Hf O Hf Hf O O O Hf O Hf O Hf O Hf O O Hf O O O O O O O O O O Hf Hf O Hf O Hf O O Hf O Mo O O Th O O O Th O O O O O Th O O Th O O O O O Th Mo Th O", "tags": "00010110010111000001011011011100011010101001101101001010110000110101000111112111221121212222221222112111212122122211121211122221211211212212211211111111111111111111111111", "positions_angstrom": [[5.747, 2.725, 7.625], [1.735, 3.892, 5.656], [0.318, 4.396, 7.803], [6.064, 3.3, 9.114], [6.294, 5.914, 7.485], [4.74, 2.044, 11.586], [2.44, 4.496, 9.521], [0.259, 4.372, 6.176], [9.318, 0.576, 5.395], [9.832, 5.844, 12.344], [5.131, 6.697, 5.389], [7.635, 9.393, 12.883], [0.943, 4.992, 9.171], [3.873, 3.48, 11.554], [8.843, 1.992, 6.055], [10.344, 5.91, 5.772], [7.461, 5.685, 8.587], [9.013, 8.357, 6.035], [1.593, 8.544, 7.759], [6.948, 8.116, 10.307], [6.5, 4.325, 5.434], [5.495, 8.737, 9.909], [8.15, 9.008, 14.335], [5.953, 2.95, 6.036], [1.397, 8.141, 9.316], [6.972, 8.135, 11.96], [3.918, 0.04, 8.622], [-0.05, 4.417, 10.267], [-0.088, 4.38, 11.868], [4.157, 8.938, 8.982], [9.634, 3.344, 5.565], [9.035, 6.769, 6.237], [1.346, 0.962, 8.427], [3.759, 4.695, 10.431], [5.399, 2.235, 13.106], [6.416, 5.857, 5.856], [0.304, 8.926, 10.238], [2.049, 9.017, 6.276], [5.83, 2.206, 10.323], [10.226, 0.905, 8.458], [7.118, 6.575, 9.891], [4.352, 7.884, 7.728], [3.193, 3.701, 6.384], [0.975, 6.602, 9.263], [9.483, 5.86, 13.924], [0.735, 9.336, 5.419], [2.894, 8.446, 9.896], [7.928, 6.22, 14.13], [9.304, 1.963, 7.624], [6.145, 1.062, 14.034], [8.743, 6.346, 7.809], [9.842, 10.011, 7.731], [9.399, 3.182, 12.22], [4.4, 3.028, 5.471], [8.166, 9.011, 9.769], [3.531, 5.275, 6.866], [0.806, 3.956, 17.912], [5.014, 4.48, 9.44], [7.236, 1.981, 5.72], [2.794, 10.474, 6.384], [9.833, 9.723, 6.131], [7.792, 6.409, 5.281], [9.424, 9.755, 10.499], [8.932, 9.933, 12.042], [3.943, 6.858, 6.492], [9.649, 0.756, 9.948], [7.516, 4.09, 8.904], [2.489, 5.181, 15.848], [2.828, 7.73, 5.678], [3.059, 2.506, 7.507], [2.815, 0.906, 7.736], [7.697, 1.443, 14.257], [2.782, 8.616, 15.913], [0.805, 6.78, 17.532], [6.26, 6.325, 16.768], [9.534, 5.696, 19.436], [0.344, 5.544, 23.758], [7.233, 4.179, 18.507], [7.329, 9.208, 20.127], [0.322, 7.251, 19.718], [2.095, 8.208, 22.653], [7.343, 5.545, 23.758], [9.075, 3.044, 20.541], [6.668, 3.406, 15.833], [7.345, 6.797, 22.174], [2.924, 1.172, 14.293], [9.093, 8.208, 22.656], [6.07, 0.294, 19.838], [7.342, 4.073, 22.37], [5.59, 2.957, 22.66], [0.343, 9.323, 22.37], [9.092, 4.397, 24.185], [7.345, 0.292, 23.764], [7.341, 1.546, 22.182], [7.226, 7.827, 18.818], [0.344, 0.292, 23.764], [5.598, 9.645, 24.185], [2.093, 4.395, 24.188], [0.331, 0.093, 20.142], [8.736, 7.603, 16.781], [7.346, 9.326, 22.367], [5.454, 8.364, 20.619], [7.409, 1.887, 19.997], [4.15, 9.93, 17.978], [5.588, 1.589, 24.136], [5.37, 7.968, 14.803], [2.092, 6.837, 24.126], [0.296, 3.878, 19.856], [5.593, 6.84, 24.128], [3.842, 5.544, 23.756], [1.014, 2.041, 17.107], [3.84, 4.071, 22.368], [9.091, 9.644, 24.188], [9.095, 1.587, 24.136], [0.488, 5.104, 16.265], [8.948, 4.864, 16.857], [3.796, 9.125, 19.741], [2.091, 1.585, 24.139], [7.919, 6.112, 18.182], [5.591, 4.399, 24.182], [3.494, 0.122, 16.271], [3.081, 1.902, 17.304], [1.328, 0.18, 16.502], [2.091, 2.954, 22.663], [0.343, 6.796, 22.173], [3.844, 6.797, 22.173], [2.096, 9.642, 24.183], [7.477, 1.706, 17.958], [9.096, 6.838, 24.13], [2.013, 3.028, 20.583], [3.779, 7.254, 18.708], [0.343, 1.544, 22.181], [2.464, 0.178, 20.098], [3.761, 0.801, 11.648], [9.091, 2.957, 22.662], [3.44, 5.927, 20.167], [3.84, 1.546, 22.181], [5.596, 8.208, 22.654], [1.243, 3.006, 15.298], [3.846, 0.292, 23.763], [3.848, 9.324, 22.37], [8.758, 0.275, 20.148], [7.276, 7.503, 15.42], [0.343, 4.072, 22.371], [7.861, 3.214, 17.02], [1.529, 5.564, 20.09], [9.831, 4.403, 14.544], [4.031, 6.777, 16.421], [4.037, 5.834, 13.963], [9.473, 2.29, 16.362], [2.742, 9.004, 12.717], [0.365, 8.619, 16.322], [0.04, 6.751, 14.832], [5.719, 2.841, 20.564], [1.134, 1.317, 12.054], [1.368, 4.203, 12.605], [3.895, 6.097, 11.177], [9.796, 2.052, 13.986], [0.363, 1.697, 19.009], [3.986, 4.417, 19.161], [3.828, 2.155, 19.583], [6.287, 10.297, 12.947], [0.682, 10.219, 14.018], [2.165, 8.039, 20.534], [9.263, 8.271, 20.594], [0.374, 9.138, 18.715], [4.441, 7.595, 12.728], [2.094, 0.216, 12.998], [2.992, 3.815, 14.02], [5.252, 0.613, 15.301]]}, "run_times": ["melt and quench of 2 cells with the learned potential PET-MAD, 64 runs (170 atoms): 2,316 to 6,025 s each on 4 vCPUs (AMD EPYC, Intel Xeon).", "r²SCAN relaxation, 127 runs (170 atoms): 137 to 1,621 s each on 16 vCPUs (AMD EPYC, Intel Xeon).", "HSE06 single point, 4 runs (170 atoms): 528 to 2,302 s each on 16 vCPUs (AMD EPYC, Intel Xeon)."]}